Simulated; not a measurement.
{"material": "Al₀.₃₇₅Ga₀.₆₂₅N/Al₀.₂₅Ga₀.₇₅N on GaN(0001)", "family": "junctions of wurtzite nitrides and oxides", "design": {"substrate": "GaN", "face": "0001", "first": "Al0.375Ga0.625N", "second": "Al0.25Ga0.75N"}, "junction": "Al₀.₃₇₅Ga₀.₆₂₅N/Al₀.₂₅Ga₀.₇₅N on GaN(0001)", "substrate": "GaN", "face": "0001", "method": "VASP. Each layer is strained to the substrate's lattice and relaxed in r²SCAN+rVV10. Its band edges are HSE06's, plus the shift that spin–orbit coupling gives the valence edge in r²SCAN. A superlattice of the two, relaxed in r²SCAN, lines them up. An alloy's conduction edge is the centre of its lowest unfolded valley.", "check_against_measurements": {"summary": "Against ten measured wurtzite junctions, all with GaN or ZnO as one side, changes in the barrier for holes were worse than predicting none. That comes from ScAlN on GaN, which missed a second-hand value (Jin et al., 2020, as quoted by Lonergan et al., 2026) by 0.79 eV. Our DFT code gives the same barrier within 0.01, and the cause is unchecked. Scandium was left out of these rules after that was seen. The other nine missed by 0.07 on average, where their measured barriers average only 0.11 and none is over 0.25, so they miss the bar too. Of four barriers for electrons, two came out at about half the measured value, and one at over twice it. Larger barriers are unchecked, and the gaps weren't scored.", "properties": {"barrier for electrons": {"bar": "missed, with only four measured junctions against the six needed, which were 0.18 eV off on barriers that average 0.33", "least_change_taken_as_resolved": "0.35 eV"}, "barrier for holes": {"bar": "missed, with an error in a change of 0.25 eV, or 0.09 without one junction with scandium, where predicting no change has 0.17 and the bar is half of that", "least_change_taken_as_resolved": "0.35 eV"}}, "failed": {"barrier for holes, counting one junction with scandium, which was then left out of the family": "an error in a change of 0.25 eV, against a bar of 0.09 and 0.17 for predicting no change"}}, "limits": "The atoms are at rest and the interfaces abrupt. Each layer is taken as coherent and uniform, whether or not it could be grown so. This method's gaps are mostly too small, by up to about 0.3 eV in cubic III–V compounds, 0.5 in cubic II–VI ones and 0.9 in ZnO, so it can close a narrow gap that is really open. On this polar face the layers' polarisation gives them fields. The barriers are the steps at the interfaces, without those. An alloy's small cell can split its top valence bands without any strain, which lifts its valence edge. The small cell also mixes the valleys, so the conduction edge can lie 0.3 eV above the cell's lowest level, and is then uncertain by about 0.1. The line-up is the mean over two cuts of the alloy's cell, of which the first is shown.", "definition": "A barrier is the step in energy that a carrier meets in passing from the first layer into the second, as the mean of the superlattice's two interfaces. For electrons it is the second layer's conduction edge less the first's, and for holes the first layer's valence edge less the second's.", "barriers_eV": {"HSE06": {"electrons": -0.142, "holes": -0.055}, "HSE06 with spin–orbit coupling": {"electrons": -0.142, "holes": -0.056}}, "alignment_as_calculated": "of type I, with both carriers in the second layer, though its smaller barrier is near enough to zero for the method's error to change the type", "fields_along_0001_in_the_superlattices_layers_MV_per_cm": [0.8, -0.6], "first_layer": {"material": "Al0.375Ga0.625N", "cell": "one special quasirandom structure of 32 atoms", "unstrained_a_by_Vegards_law_A": 3.152, "mean_strain_in_plane_percent": 0.95, "strain_along_growth_axis_percent": -0.32, "mean_tensile_stress_in_plane_GPa": 4.6, "mean_bond_lengths_A": {"Al–N": 1.905, "Ga–N": 1.954}, "band_gap_eV": {"HSE06": 3.881, "HSE06 with spin–orbit coupling": 3.881}, "HSE06_valleys_above_conduction_edge_eV": {"Γ": [0.0], "U": [1.75, 1.75, 1.75], "K": [2.44], "M": [2.48, 2.48, 2.48]}, "r2SCAN_splitting_of_top_two_valence_bands_by_strain_and_the_cells_low_symmetry_eV": 0.099, "structure_before_relaxing": {"cell_A": [[6.364, 0.0, 0.0], [-3.182, 5.511, 0.0], [0.0, 0.0, 10.146]], "symbols": ["Al", "N", "Ga", "N", "Ga", "N", "Al", "N", "Ga", "N", "Al", "N", "Ga", "N", "Ga", "N", "Ga", "N", "Ga", "N", "Ga", "N", "Al", "N", "Ga", "N", "Ga", "N", "Al", "N", "Al", "N"], "positions_A": [[0.0, 1.837, 1.268], [0.0, 1.837, 3.171], [1.591, 0.919, 3.805], [1.591, 0.919, 0.634], [0.0, 1.837, 6.341], [0.0, 1.837, 8.244], [1.591, 0.919, 8.878], [1.591, 0.919, 5.707], [-1.591, 4.593, 1.268], [-1.591, 4.593, 3.171], [0.0, 3.674, 3.805], [0.0, 3.674, 0.634], [-1.591, 4.593, 6.341], [-1.591, 4.593, 8.244], [0.0, 3.674, 8.878], [0.0, 3.674, 5.707], [3.182, 1.837, 1.268], [3.182, 1.837, 3.171], [4.773, 0.919, 3.805], [4.773, 0.919, 0.634], [3.182, 1.837, 6.341], [3.182, 1.837, 8.244], [4.773, 0.919, 8.878], [4.773, 0.919, 5.707], [1.591, 4.593, 1.268], [1.591, 4.593, 3.171], [3.182, 3.674, 3.805], [3.182, 3.674, 0.634], [1.591, 4.593, 6.341], [1.591, 4.593, 8.244], [3.182, 3.674, 8.878], [3.182, 3.674, 5.707]]}, "structure_after_relaxing": {"cell_A": [[6.364, 0.0, 0.0], [-3.182, 5.511, 0.0], [0.0, 0.0, 10.171]], "symbols": ["Al", "N", "Ga", "N", "Ga", "N", "Al", "N", "Ga", "N", "Al", "N", "Ga", "N", "Ga", "N", "Ga", "N", "Ga", "N", "Ga", "N", "Al", "N", "Ga", "N", "Ga", "N", "Al", "N", "Al", "N"], "positions_A": [[-0.002, 1.834, 1.246], [-0.004, 1.877, 3.152], [1.586, 0.923, 3.79], [1.552, 0.937, 0.621], [-0.001, 1.841, 6.356], [0.001, 1.798, 8.308], [1.588, 0.919, 8.894], [1.592, 0.921, 5.737], [-1.595, 4.593, 1.25], [-1.559, 4.571, 3.209], [0.002, 3.669, 3.798], [0.002, 3.635, 0.662], [-1.585, 4.591, 6.354], [-1.621, 4.614, 8.312], [0.005, 3.674, 8.888], [0.036, 3.692, 5.708], [3.184, 1.838, 1.224], [3.185, 1.839, 3.176], [4.777, 0.92, 3.801], [4.812, 0.934, 0.611], [3.184, 1.835, 6.376], [3.182, 1.834, 8.344], [4.777, 0.913, 8.883], [4.772, 0.88, 5.758], [1.593, 4.595, 1.251], [1.557, 4.574, 3.203], [3.179, 3.675, 3.812], [3.179, 3.68, 0.59], [1.587, 4.592, 6.354], [1.622, 4.614, 8.257], [3.177, 3.679, 8.87], [3.148, 3.691, 5.768]]}}, "second_layer": {"material": "Al0.25Ga0.75N", "cell": "one special quasirandom structure of 32 atoms", "unstrained_a_by_Vegards_law_A": 3.162, "mean_strain_in_plane_percent": 0.63, "strain_along_growth_axis_percent": -0.18, "mean_tensile_stress_in_plane_GPa": 3.1, "mean_bond_lengths_A": {"Al–N": 1.901, "Ga–N": 1.952}, "band_gap_eV": {"HSE06": 3.684, "HSE06 with spin–orbit coupling": 3.683}, "HSE06_valleys_above_conduction_edge_eV": {"Γ": [0.0], "U": [1.89, 1.89, 1.88], "K": [2.65], "M": [2.69, 2.66, 2.66]}, "r2SCAN_splitting_of_top_two_valence_bands_by_strain_and_the_cells_low_symmetry_eV": 0.035, "structure_before_relaxing": {"cell_A": [[6.364, 0.0, 0.0], [-3.182, 5.511, 0.0], [0.0, 0.0, 10.217]], "symbols": ["Al", "N", "Ga", "N", "Ga", "N", "Ga", "N", "Ga", "N", "Al", "N", "Ga", "N", "Ga", "N", "Ga", "N", "Ga", "N", "Al", "N", "Ga", "N", "Ga", "N", "Ga", "N", "Al", "N", "Ga", "N"], "positions_A": [[0.0, 1.837, 1.277], [0.0, 1.837, 3.193], [1.591, 0.919, 3.831], [1.591, 0.919, 0.639], [0.0, 1.837, 6.386], [0.0, 1.837, 8.302], [1.591, 0.919, 8.94], [1.591, 0.919, 5.747], [-1.591, 4.593, 1.277], [-1.591, 4.593, 3.193], [0.0, 3.674, 3.831], [0.0, 3.674, 0.639], [-1.591, 4.593, 6.386], [-1.591, 4.593, 8.302], [0.0, 3.674, 8.94], [0.0, 3.674, 5.747], [3.182, 1.837, 1.277], [3.182, 1.837, 3.193], [4.773, 0.919, 3.831], [4.773, 0.919, 0.639], [3.182, 1.837, 6.386], [3.182, 1.837, 8.302], [4.773, 0.919, 8.94], [4.773, 0.919, 5.747], [1.591, 4.593, 1.277], [1.591, 4.593, 3.193], [3.182, 3.674, 3.831], [3.182, 3.674, 0.639], [1.591, 4.593, 6.386], [1.591, 4.593, 8.302], [3.182, 3.674, 8.94], [3.182, 3.674, 5.747]]}, "structure_after_relaxing": {"cell_A": [[6.364, 0.0, 0.0], [-3.182, 5.511, 0.0], [0.0, 0.0, 10.238]], "symbols": ["Al", "N", "Ga", "N", "Ga", "N", "Ga", "N", "Ga", "N", "Al", "N", "Ga", "N", "Ga", "N", "Ga", "N", "Ga", "N", "Al", "N", "Ga", "N", "Ga", "N", "Ga", "N", "Al", "N", "Ga", "N"], "positions_A": [[-0.002, 1.839, 1.278], [-0.004, 1.877, 3.183], [1.586, 0.923, 3.83], [1.555, 0.938, 0.673], [0.0, 1.843, 6.38], [-0.0, 1.839, 8.323], [1.593, 0.923, 8.95], [1.625, 0.94, 5.781], [-1.59, 4.59, 1.278], [-1.56, 4.571, 3.239], [0.001, 3.669, 3.828], [0.002, 3.634, 0.667], [-1.582, 4.59, 6.378], [-1.586, 4.593, 8.329], [0.007, 3.675, 8.951], [0.037, 3.692, 5.725], [3.183, 1.837, 1.269], [3.184, 1.839, 3.212], [4.776, 0.92, 3.839], [4.809, 0.936, 0.664], [3.184, 1.836, 6.385], [3.182, 1.833, 8.281], [4.771, 0.915, 8.94], [4.74, 0.9, 5.8], [1.589, 4.593, 1.28], [1.558, 4.574, 3.233], [3.179, 3.674, 3.85], [3.179, 3.676, 0.641], [1.586, 4.591, 6.372], [1.585, 4.593, 8.271], [3.175, 3.673, 8.927], [3.148, 3.654, 5.81]]}}, "superlattice_before_relaxing": {"cell_A": [[6.364, 0.0, 0.0], [-3.182, 5.511, 0.0], [0.0, 0.0, 30.613]], "symbols": ["Al", "N", "Ga", "N", "Ga", "N", "Al", "N", "Ga", "N", "Al", "N", "Ga", "N", "Ga", "N", "Ga", "N", "Ga", "N", "Ga", "N", "Al", "N", "Ga", "N", "Ga", "N", "Al", "N", "Al", "N", "Al", "N", "Ga", "N", "Ga", "N", "Al", "N", "Ga", "N", "Ga", "N", "Ga", "N", "Ga", "N", "Al", "N", "Ga", "N", "Ga", "N", "Ga", "N", "Ga", "N", "Al", "N", "Ga", "N", "Ga", "N", "Ga", "N", "Ga", "N", "Al", "N", "Ga", "N", "Ga", "N", "Ga", "N", "Al", "N", "Ga", "N", "Al", "N", "Ga", "N", "Ga", "N", "Al", "N", "Ga", "N", "Ga", "N", "Ga", "N", "Ga", "N"], "positions_A": [[-0.002, 1.834, 1.246], [-0.004, 1.877, 3.152], [1.586, 0.923, 3.79], [1.552, 0.937, 0.621], [-0.001, 1.841, 6.356], [0.001, 1.798, 8.308], [1.588, 0.919, 8.894], [1.592, 0.921, 5.737], [-1.595, 4.593, 1.25], [-1.559, 4.571, 3.209], [0.002, 3.669, 3.798], [0.002, 3.635, 0.662], [-1.585, 4.591, 6.354], [-1.621, 4.614, 8.312], [0.005, 3.674, 8.888], [0.036, 3.692, 5.708], [3.184, 1.838, 1.224], [3.185, 1.839, 3.176], [4.777, 0.92, 3.801], [4.812, 0.934, 0.611], [3.184, 1.835, 6.376], [3.182, 1.834, 8.344], [4.777, 0.913, 8.883], [4.772, 0.88, 5.758], [1.593, 4.595, 1.251], [1.557, 4.574, 3.203], [3.179, 3.675, 3.812], [3.179, 3.68, 0.59], [1.587, 4.592, 6.354], [1.622, 4.614, 8.257], [3.177, 3.679, 8.87], [3.148, 3.691, 5.768], [-0.002, 1.834, 11.417], [-0.004, 1.877, 13.323], [1.586, 0.923, 13.961], [1.552, 0.937, 10.792], [-1.595, 4.593, 11.421], [-1.559, 4.571, 13.38], [0.002, 3.669, 13.969], [0.002, 3.635, 10.833], [3.184, 1.838, 11.395], [3.185, 1.839, 13.347], [4.777, 0.92, 13.972], [4.812, 0.934, 10.782], [1.593, 4.595, 11.422], [1.557, 4.574, 13.374], [3.179, 3.675, 13.983], [3.179, 3.68, 10.761], [-0.002, 1.839, 16.534], [-0.004, 1.877, 18.44], [1.586, 0.923, 19.086], [1.555, 0.938, 15.929], [0.0, 1.843, 21.636], [-0.0, 1.839, 23.579], [1.593, 0.923, 24.206], [1.625, 0.94, 21.037], [-1.59, 4.59, 16.535], [-1.56, 4.571, 18.495], [0.001, 3.669, 19.085], [0.002, 3.634, 15.923], [-1.582, 4.59, 21.635], [-1.586, 4.593, 23.585], [0.007, 3.675, 24.208], [0.037, 3.692, 20.982], [3.183, 1.837, 16.526], [3.184, 1.839, 18.469], [4.776, 0.92, 19.096], [4.809, 0.936, 15.92], [3.184, 1.836, 21.641], [3.182, 1.833, 23.538], [4.771, 0.915, 24.197], [4.74, 0.9, 21.057], [1.589, 4.593, 16.537], [1.558, 4.574, 18.49], [3.179, 3.674, 19.107], [3.179, 3.676, 15.898], [1.586, 4.591, 21.628], [1.585, 4.593, 23.527], [3.175, 3.673, 24.184], [3.148, 3.654, 21.067], [-0.002, 1.839, 26.772], [-0.004, 1.877, 28.678], [1.586, 0.923, 29.324], [1.555, 0.938, 26.167], [-1.59, 4.59, 26.773], [-1.56, 4.571, 28.733], [0.001, 3.669, 29.323], [0.002, 3.634, 26.161], [3.183, 1.837, 26.764], [3.184, 1.839, 28.707], [4.776, 0.92, 29.334], [4.809, 0.936, 26.158], [1.589, 4.593, 26.775], [1.558, 4.574, 28.728], [3.179, 3.674, 29.344], [3.179, 3.676, 26.136]]}, "superlattice_after_relaxing": {"cell_A": [[6.364, 0.0, 0.0], [-3.182, 5.511, 0.0], [0.0, 0.0, 30.613]], "symbols": ["Al", "N", "Ga", "N", "Ga", "N", "Al", "N", "Ga", "N", "Al", "N", "Ga", "N", "Ga", "N", "Ga", "N", "Ga", "N", "Ga", "N", "Al", "N", "Ga", "N", "Ga", "N", "Al", "N", "Al", "N", "Al", "N", "Ga", "N", "Ga", "N", "Al", "N", "Ga", "N", "Ga", "N", "Ga", "N", "Ga", "N", "Al", "N", "Ga", "N", "Ga", "N", "Ga", "N", "Ga", "N", "Al", "N", "Ga", "N", "Ga", "N", "Ga", "N", "Ga", "N", "Al", "N", "Ga", "N", "Ga", "N", "Ga", "N", "Al", "N", "Ga", "N", "Al", "N", "Ga", "N", "Ga", "N", "Al", "N", "Ga", "N", "Ga", "N", "Ga", "N", "Ga", "N"], "positions_A": [[-0.001, 1.846, 1.264], [-0.002, 1.885, 3.167], [1.584, 0.922, 3.804], [1.551, 0.937, 0.667], [-0.001, 1.841, 6.369], [0.001, 1.799, 8.316], [1.588, 0.921, 8.899], [1.591, 0.921, 5.749], [-1.578, 4.584, 1.26], [-1.552, 4.569, 3.22], [0.003, 3.67, 3.821], [-0.001, 3.625, 0.597], [-1.586, 4.591, 6.367], [-1.622, 4.615, 8.322], [0.006, 3.676, 8.895], [0.037, 3.693, 5.725], [3.183, 1.834, 1.259], [3.184, 1.838, 3.202], [4.78, 0.918, 3.813], [4.814, 0.937, 0.665], [3.184, 1.836, 6.382], [3.182, 1.835, 8.348], [4.776, 0.914, 8.889], [4.774, 0.88, 5.768], [1.578, 4.585, 1.256], [1.551, 4.571, 3.211], [3.179, 3.678, 3.821], [3.183, 3.676, 0.651], [1.588, 4.592, 6.366], [1.623, 4.615, 8.266], [3.177, 3.679, 8.88], [3.147, 3.693, 5.776], [-0.001, 1.834, 11.415], [-0.001, 1.876, 13.313], [1.578, 0.923, 13.974], [1.553, 0.939, 10.792], [-1.594, 4.597, 11.422], [-1.557, 4.576, 13.378], [-0.001, 3.663, 13.964], [0.002, 3.637, 10.837], [3.182, 1.836, 11.405], [3.181, 1.835, 13.355], [4.784, 0.924, 13.975], [4.81, 0.936, 10.785], [1.592, 4.598, 11.427], [1.555, 4.576, 13.381], [3.182, 3.677, 13.974], [3.178, 3.68, 10.769], [-0.002, 1.845, 16.531], [-0.004, 1.881, 18.435], [1.585, 0.922, 19.077], [1.55, 0.937, 15.933], [-0.0, 1.843, 21.625], [-0.0, 1.839, 23.569], [1.594, 0.923, 24.193], [1.624, 0.94, 21.029], [-1.581, 4.585, 16.528], [-1.556, 4.57, 18.489], [0.002, 3.67, 19.081], [-0.002, 3.626, 15.866], [-1.584, 4.59, 21.623], [-1.587, 4.593, 23.574], [0.007, 3.676, 24.195], [0.037, 3.692, 20.976], [3.182, 1.834, 16.525], [3.183, 1.838, 18.467], [4.776, 0.919, 19.086], [4.812, 0.937, 15.931], [3.184, 1.837, 21.629], [3.182, 1.834, 23.526], [4.77, 0.915, 24.184], [4.74, 0.899, 21.048], [1.579, 4.587, 16.524], [1.553, 4.572, 18.479], [3.177, 3.675, 19.095], [3.182, 3.675, 15.917], [1.586, 4.591, 21.62], [1.586, 4.593, 23.518], [3.175, 3.672, 24.175], [3.147, 3.654, 21.056], [-0.0, 1.84, 26.753], [-0.0, 1.879, 28.653], [1.578, 0.923, 29.319], [1.556, 0.939, 26.153], [-1.587, 4.593, 26.76], [-1.554, 4.575, 28.72], [-0.001, 3.663, 29.309], [0.003, 3.636, 26.148], [3.183, 1.835, 26.758], [3.182, 1.835, 28.706], [4.786, 0.924, 29.32], [4.808, 0.936, 26.147], [1.587, 4.594, 26.767], [1.554, 4.575, 28.723], [3.183, 3.678, 29.32], [3.179, 3.676, 26.13]]}, "run_times": ["r²SCAN+rVV10 relaxation of a strained layer in VASP, 2 runs (32 atoms): 1,183 to 1,285 s each on 16 vCPUs (AMD EPYC).", "r²SCAN and HSE06 levels of a strained layer in VASP, 2 runs (32 atoms): 1,514 to 2,444 s each on 16 vCPUs (AMD EPYC, Intel Xeon).", "r²SCAN levels of a strained layer, without and with spin–orbit coupling, in VASP, 2 runs (32 atoms): 858 to 875 s each on 16 vCPUs (AMD EPYC, Intel Xeon).", "r²SCAN relaxation of the superlattice in VASP, 2 runs (96 atoms): 845 to 1,543 s each on 60 vCPUs (AMD EPYC, Intel Xeon)."]}